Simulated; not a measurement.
{"formula": "NaReO4", "space_group": "I4_1/a", "property": "band gap under pressure", "method": {"name": "r²SCAN, from cells of slightly less and more volume with the shape and atoms relaxed, at 0 K", "program": "dft", "known_error": "In our tests of r²SCAN on nine mostly stiff crystals without moments, the gap's dE/d ln V was on average 1.0 eV from the measured one and its dE/dP 7 meV per GPa, though a soft crystal's error per GPa can be many times that."}, "notes": ["The slopes leave out spin–orbit coupling, which can change them.", "The remaining notes are on the crystal's structure and ground state.", "The gap in r²SCAN is typically 20 to 30% too narrow, by our tests."], "values": {"gap_slope_with_pressure_meV_per_GPa": -70.7, "gap_slope_with_log_volume_eV": 2.29, "least_direct_gap_slope_with_log_volume_eV": 2.29, "hydrostatic_bulk_modulus_GPa": 32.3}, "structure": {"origin_choice": 2, "cell": {"a": 5.345, "c": 11.575}, "sites": [["Na", "4a", 0, 0.25, 0.125], ["Re", "4b", 0, 0.25, 0.625], ["O", "16f", 0.1351, 0.0188, 0.7094]], "relaxed_in": "r²SCAN", "starting_structure": "a calculated one from the Materials Project"}, "ground_state": {"method": "r²SCAN", "program": "dft", "energy_above_hull_meV_per_atom": 0, "band_gap_eV": 4.07, "band_gap_with_spin_orbit_eV": 4.01, "magnetic_order": "none"}, "notes_on_the_results": {"notes": ["With 2% less and more volume (steps of 0.02 in ln V), and the shape and atoms relaxed, the pressure changes by +0.68 and −0.61 GPa, which is a bulk modulus of 32.3 GPa. Each 1% of volume changes a by 0.37% and c by 0.25%.", "The r²SCAN gap changes by −46 meV when squeezed and by +45 meV when stretched, so dE/d ln V is 2.29 eV and dE/dP is −70.7 meV per GPa.", "The gap stays direct, so the least direct gap has nearly the same slope."]}, "run_times": {"this_property": ["r²SCAN relaxation in a fixed cell, 5 runs (12 atoms, 245 k-points): from 6 s (1 step) to 10 s (3 steps) on 16 vCPUs (AMD EPYC), summing to 39 s.", "r²SCAN single point with band energies, 3 runs (12 atoms, 75 k-points, bands at 24 k-points): 7 to 8 s each on 4 vCPUs (AMD EPYC), summing to 23 s.", "Together these used 12 vCPU-minutes."]}}